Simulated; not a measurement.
{"formula": "ScCoPtGa", "space_group": "F-43m", "property": "orbital make-up of the electronic states", "method": {"name": "r²SCAN, with Löwdin's projections of the states", "program": "our DFT code", "known_error": "In our tests on 61 crystals, our DFT code and VASP agreed within 0.05 eV on a centre and 1 point on a share nine times in ten, but another choice of orbitals often changes a share by 10 to 60% of itself, and typically moves a centre by 0.1 eV, or by 0.3 for an early metal's d and 0.7 for a metal's p."}, "notes": ["Our DFT code projects the states on free atoms' orbitals, made orthogonal by Löwdin's method, and our own script averages over energy, so counts and shares are approximate.", "A shell's centre is the mean energy of the middle 80% of its filled states, over all its element's atoms, and its marks are the means around their 10% and 90% points. Its count includes its share of the bonds, so a formally empty shell has one too.", "Energies are from the Fermi level, and states are counted down to −12 eV, or −17 for Sc 3d, Ga 4s and Ga 4p. A shell may have gaps between its marks, so its centre is a mean and needn't be a level. Weight in a distant band can pull a mark far out, and the centre too.", "Densities of states are of both spins, and are converged to about 5%, except beside narrow peaks and in dips. Those at the Fermi level are averaged over about 0.1 eV, so beside a steep edge they take in its tail.", "The rest of the states lies in shells that aren't named, such as most elements' outer s, or in no orbital, as between the atoms. Most metals' empty p shells aren't projected on, so their neighbours' counts and shares take in part of that weight.", "The d shell of Sc is wide enough to take in part of the neighbours' states, so its weight in the filled states and at the Fermi level can be too high.", "These states are calculated without spin–orbit coupling, which would split Pt 5d.", "The remaining notes are on the crystal's structure and ground state.", "r²SCAN puts the magnetic metals Cr, Fe and Co too low in energy beside many of their compounds, so one that has been made can seem unstable, most of all where that element is among its competing phases.", "r²SCAN can give a metal moments that are too large, or that the real one lacks, and can choose the wrong order."], "caution": "The crystal's structure or ground state is in some doubt; see the notes after the results.", "values": {"filled_shells": {"Sc 3d": {"electrons_per_atom": 2.0, "centre_eV": -2.7, "lower_mark_eV": -6.0, "upper_mark_eV": -0.5}, "Co 3d": {"electrons_per_atom": 7.8, "centre_eV": -2.04, "lower_mark_eV": -3.8, "upper_mark_eV": -1.0}, "Pt 5d": {"electrons_per_atom": 8.9, "centre_eV": -4.01, "lower_mark_eV": -5.3, "upper_mark_eV": -2.3}, "Ga 4s": {"electrons_per_atom": 1.2, "centre_eV": -7.3, "lower_mark_eV": -9.0, "upper_mark_eV": -2.2}, "Ga 4p": {"electrons_per_atom": 2.7, "centre_eV": -3.49, "lower_mark_eV": -6.0, "upper_mark_eV": -0.8}}, "states_at_the_fermi_level_per_eV_per_atom": 0.26, "mean_states_per_eV_per_atom_in_ranges_from_the_fermi_level": {"−1.5 to 0 eV": 0.78, "−0.3 to 0 eV": 0.27, "0 to 0.3 eV": 0.26, "0 to 1.5 eV": 0.39}, "shares_at_the_fermi_level_percent": {"Sc 3d": 34, "Ga 4p": 21, "Co 3d": 19, "Pt 5d": 11, "Ga 4s": 3, "the rest": 12}, "states_at_the_fermi_level_per_eV_per_atom_of_its_element": {"Sc 3d": 0.35, "Co 3d": 0.2, "Pt 5d": 0.11, "Ga 4s": 0.027, "Ga 4p": 0.21}}, "structure": {"cell": {"a": 6.205}, "sites": [["Sc", "4a", 0, 0, 0], ["Co", "4c", 0.25, 0.25, 0.25], ["Pt", "4d", 0.75, 0.75, 0.75], ["Ga", "4b", 0.5, 0.5, 0.5]], "relaxed_in": "r²SCAN", "starting_structure": "a calculated one from the Open Quantum Materials Database"}, "ground_state": {"method": "r²SCAN", "program": "our DFT code", "energy_above_hull_meV_per_atom": 89, "magnetic_order": "antiferromagnetic"}, "notes_on_the_results": {"notes": ["Within 1.5 eV of the Fermi level the density of states, per eV and atom and averaged over about 0.1 eV, is highest (1.56) at −1.45 eV. It stays above half of that from −1.73 to −0.73 eV, which reaches beyond those 1.5 eV. Within 1.5 eV of the Fermi level it is lowest (0.26) at the Fermi level.", "The remaining notes are on the crystal's structure and ground state.", "In its magnetic order, a distortion strains the crystal by up to 0.2%, which is averaged out in the structure that is given."]}, "run_times": {"this_property": ["Our DFT code, r²SCAN single point with density of states (8 atoms, 384 k-points, 2,475-point k-mesh for the density of states, spin-polarised): 22 s on 16 vCPUs (AMD EPYC)."]}}